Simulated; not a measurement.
{"formula": "C4H5N2O3P", "space_group": "P2_1/c", "property": "band gap", "method": {"name": "HSE06, without phonons or spin–orbit coupling, but for the values that name the coupling", "program": "dft", "known_error": "In our tests on crystals of molecules or rare-gas atoms, HSE06's gap was 2 to 4.6 eV narrower than our G₀W₀'s and 3.8 narrower than one measured band gap, though 0.3 above one edge of absorption."}, "values": {"band_gap_eV": 4.21, "gap_type": "direct", "valence_top_at": "Γ", "conduction_bottom_at": "Γ", "least_direct_gap_eV": 4.21, "band_gap_with_spin_orbit_eV": 4.21}, "structure": {"cell": {"a": 7.648, "b": 11.237, "c": 7.143, "beta": 90.06}, "sites": [["C", "4e", -0.0028, 0.1884, 0.2844], ["C", "4e", 0.0493, 0.6927, 0.7359], ["C", "4e", 0.2264, 0.1353, 0.846], ["C", "4e", 0.2731, 0.2459, 0.3727], ["H", "4e", 0.0928, 0.6157, 0.241], ["H", "4e", 0.2123, 0.037, 0.3903], ["H", "4e", 0.3207, 0.0649, 0.8692], ["H", "4e", 0.3545, 0.6515, 0.5038], ["H", "4e", 0.4024, 0.2203, 0.4201], ["P", "4e", 0.271, 0.6482, 0.7933], ["O", "4e", 0.2602, 0.5471, 0.9382], ["O", "4e", 0.3443, 0.591, 0.6101], ["O", "4e", 0.3716, 0.7459, 0.3578], ["N", "4e", 0.0656, 0.1045, 0.7947], ["N", "4e", 0.1582, 0.1591, 0.3416]], "relaxed_in": "r²SCAN+rVV10", "starting_structure": "a measured one from the Crystallography Open Database"}, "ground_state": {"method": "r²SCAN+rVV10", "program": "dft", "energy_above_hull_meV_per_atom": 256, "band_gap_eV": 2.96, "magnetic_order": "none"}, "notes_on_the_results": {"notes": ["Spin–orbit coupling doesn't change the gap in r²SCAN on this structure, and so is taken not to change HSE06's.", "The remaining notes are on the crystal's structure and ground state.", "Its volume ends 6% smaller than in the measured structure from which it began. The calculation leaves out thermal and zero-point expansion."]}, "run_times": {"this_property": ["HSE06 single point with band energies (60 atoms, 18 k-points, bands at 1 k-point): 3.4 min on 32 vCPUs (AMD EPYC).", "r²SCAN single point, 2 runs (60 atoms): 11 s (18 k-points) and 29 s (72 k-points) on 16 vCPUs.", "r²SCAN single point with band energies, 2 runs (60 atoms, 18 k-points): 19 s (bands at 15 k-points) and 59 s (bands at 68 k-points) on 16 vCPUs.", "r²SCAN+SOC single point with band energies (60 atoms, 18 k-points, with a search for the band edges): 51 min on 16 vCPUs (AMD EPYC).", "Together these used 16 vCPU-hours.", "Of these, the runs added for a study of the band edges with spin–orbit coupling used 14 vCPU-hours."]}}